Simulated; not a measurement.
{"material": "Fm-3m YSb(100) on P-6m2 WC(10-10)", "family": "joints between two conductors", "design": {"substrate": "WC", "film": "YSb", "fit": 1}, "method": "One abrupt interface between two stoichiometric slabs in vacuum, at 0 K, with the film strained to the substrate. Indices are on the axes of each space group's standard setting. Each crystal was relaxed beforehand in r²SCAN+rVV10 in VASP. The learned potential PET-MAD ranked its faces and endings, and with D3 chose the arrangement, and but for magnetic metals and some other magnets set the film's thinning and inner displacements and each slab's far face, which DFT holds as they are. r²SCAN+rVV10 in our DFT code (PAW, 480 eV, dipole correction) relaxed up to 6 Å on each side of the interface, and the same atoms of each slab alone, for up to three pairs of endings. The values are those of the pair with the highest work of separation less the cost of its two cuts, which is the potential's less what the bare slabs gain in DFT.", "check_against_measurements": {"summary": "The works were compared with published values for 30 pairs. The 6 pairs of solid elements, whose values rest on estimated surface energies, were 0.27 J/m² off (root mean square), but the 24 of a metal on a carbide, nitride or boride, mostly measured as liquid drops and then raised by 28% (the median by which the solid metals' calculated surface energies exceed their liquids' measured surface tensions), were 1.3 J/m² too high on average, and their differences hardly beat predicting none (1.15 against 1.26 J/m²). The work functions of 41 faces, nearly all of elements, were 0.31 eV off, and 0.11 eV too low on average. Works between other compounds, and the distance, are unchecked. About a fifth of the library was added after this comparison: most of its magnets, ordered alloys and semimetals, every crystal of over 24 atoms, and those with Pr, Nd or a noble gas.", "properties": {"work of separation": {"bar": "missed, with an error in a change of 1.18 J/m², against a bar of 0.45 and 1.44 for predicting no change", "least_change_taken_as_resolved": "1.45 J/m²"}, "contact potential": {"bar": "missed, with an error in a change of 0.41 eV, against a bar of 0.30 and 0.82 for predicting no change", "least_change_taken_as_resolved": "0.45 eV"}}}, "warnings": ["Nothing tests how far the two crystals would react in time, or whether this interface could be grown. Other faces, endings or oxygen contents can give very different values."], "caution": "Some of these results are doubtful; see the notes after them.", "substrate": {"formula": "WC", "space_group": "P-6m2", "lattice_lengths_A": [2.905, 2.905, 2.833], "face": "(10-10)", "cells_in_the_ending": 1, "outer_planes_before_relaxing": "C, W at 0.8 Å, C at 2.5 Å", "on_the_relaxed_bare_face": "each element's outermost atom lies at a depth of 0.0 Å for C and 0.6 Å for W", "bare_work_function_eV": 5.47}, "film": {"formula": "YSb", "space_group": "Fm-3m", "lattice_lengths_A": [6.192, 6.192, 6.192], "face": "(100)", "cells_in_the_ending": 1, "outer_planes_before_relaxing": "YSb, YSb at 3.1 Å", "on_the_relaxed_bare_face": "each element's outermost atom lies at a depth of 0.0 Å for Sb and 0.2 Å for Y", "note": "The lattice lengths are the unstrained crystal's, and the bare levels the strained film's.", "bare_work_function_eV": 4.08}, "fit": "4 cells of YSb(100) on 9 of WC(10-10), with [01-1] along [0001], in 74.1 Å² and 122 atoms; the film is strained by −0.5% and −2.9% in the plane and +0.6% along its normal", "values": {"work_of_separation_J_per_m2": 1.95, "shortest_distance_across_A": 2.29, "contact_potential_eV": -1.39}, "standard_errors": {}, "definitions": {"work_of_separation_J_per_m2": "The energy to part the interface into two relaxed slabs, with the film still strained.", "shortest_distance_across_A": "The shortest distance between an atom of the substrate and one of the film.", "contact_potential_eV": "The film's work function less the substrate's, on the bare faces that join."}, "search": ["the learned potential PET-MAD, with D3's dispersion, relaxed 32 placings, and has a work of separation of 1.50 J/m² for this one", "WC ends, before relaxing and in one cell of its face, in C, W at 0.8 Å, C at 2.5 Å", "YSb ends, before relaxing and in one cell of its face, in YSb, YSb at 3.1 Å"], "other_endings": [], "bonding": "shortest distance across 2.29 Å (Y–C, the film's atom first); contacts within 1.17 times their covalent radii and 0.7 Å of both atoms' shortest: Y–C 12.2 per nm² at 2.29–2.94 Å, Sb–C 5.4 per nm² at 2.32 Å, Y–W 6.8 per nm² at 2.92–3.32 Å", "structure": {"cell_A": [[8.499, 0.0, 0.0], [0.0, 8.715, 0.0], [0.0, 0.0, 35.84]], "symbols": "W C W C W C W C W C W C W C W C W C W C W C W C W C W C W C W C W C W C W C W C W C W C W C W C W C W C W C W C W C W C W C W C W C W C W C W C W C W C W C W C W C W C W C W C W C Y Sb Y Sb Y Sb Y Sb Y Sb Y Sb Y Sb Y Sb Y Sb Y Sb Y Sb Y Sb Y Sb Y Sb Y Sb Y Sb", "substrate_atoms": 90, "positions_from_the_learned_potential_A": [[8.5, 8.71, 6.76], [1.41, 1.45, 7.49], [8.5, 1.45, 9.19], [1.41, 8.71, 10.05], [0.0, 0.0, 11.72], [1.42, 1.45, 12.56], [0.0, 1.46, 14.24], [1.42, 0.0, 15.06], [8.49, 8.71, 16.73], [1.43, 1.44, 17.56], [8.5, 2.9, 6.76], [1.41, 4.36, 7.49], [8.5, 4.36, 9.19], [1.41, 2.9, 10.05], [0.0, 2.9, 11.72], [1.42, 4.36, 12.56], [0.0, 4.36, 14.26], [1.41, 2.9, 15.08], [0.0, 2.91, 16.82], [1.48, 4.36, 17.5], [8.5, 5.81, 6.76], [1.41, 7.26, 7.49], [8.5, 7.26, 9.19], [1.41, 5.81, 10.05], [0.0, 5.81, 11.72], [1.42, 7.26, 12.56], [0.0, 7.26, 14.24], [1.41, 5.81, 15.08], [0.0, 5.81, 16.82], [1.43, 7.28, 17.56], [2.83, 8.71, 6.76], [4.25, 1.45, 7.49], [2.83, 1.45, 9.19], [4.24, 8.71, 10.05], [2.83, 0.0, 11.72], [4.25, 1.45, 12.56], [2.84, 1.45, 14.24], [4.24, 0.0, 15.06], [2.84, 8.71, 16.77], [4.24, 1.44, 17.55], [2.83, 2.9, 6.76], [4.25, 4.36, 7.49], [2.83, 4.36, 9.19], [4.24, 2.9, 10.05], [2.83, 2.9, 11.72], [4.25, 4.36, 12.56], [2.84, 4.36, 14.24], [4.26, 2.9, 15.08], [2.84, 2.92, 16.74], [4.18, 4.36, 17.49], [2.83, 5.81, 6.76], [4.25, 7.26, 7.49], [2.83, 7.26, 9.19], [4.24, 5.81, 10.05], [2.83, 5.81, 11.72], [4.25, 7.26, 12.56], [2.84, 7.27, 14.24], [4.26, 5.81, 15.08], [2.84, 5.79, 16.74], [4.24, 7.28, 17.56], [5.66, 8.71, 6.76], [7.08, 1.45, 7.49], [5.66, 1.45, 9.19], [7.08, 8.71, 10.05], [5.67, 0.0, 11.72], [7.08, 1.45, 12.56], [5.67, 1.46, 14.24], [7.08, 8.71, 15.05], [5.69, 8.71, 16.73], [7.08, 1.38, 17.48], [5.66, 2.9, 6.76], [7.08, 4.36, 7.49], [5.66, 4.36, 9.19], [7.08, 2.9, 10.05], [5.67, 2.9, 11.72], [7.08, 4.36, 12.56], [5.67, 4.36, 14.26], [7.08, 2.9, 15.11], [5.67, 2.91, 16.82], [7.08, 4.36, 17.47], [5.66, 5.81, 6.76], [7.08, 7.26, 7.49], [5.66, 7.26, 9.19], [7.08, 5.81, 10.05], [5.67, 5.81, 11.72], [7.08, 7.26, 12.56], [5.67, 7.26, 14.24], [7.08, 5.81, 15.11], [5.67, 5.81, 16.82], [7.08, 7.33, 17.49], [0.72, 6.56, 28.8], [7.09, 0.03, 29.08], [7.09, 0.03, 25.89], [0.72, 6.56, 25.81], [0.72, 6.59, 22.73], [7.09, 0.04, 22.82], [7.07, 8.69, 19.7], [0.72, 6.54, 19.66], [4.97, 6.56, 28.8], [2.84, 0.03, 29.08], [2.85, 0.03, 25.89], [4.97, 6.56, 25.81], [4.96, 6.59, 22.73], [2.84, 0.04, 22.79], [2.82, 8.7, 19.7], [4.93, 6.54, 19.66], [0.72, 2.21, 28.8], [7.09, 4.39, 29.08], [7.09, 4.38, 25.89], [0.72, 2.21, 25.81], [0.72, 2.22, 22.73], [7.09, 4.4, 22.8], [7.08, 4.35, 19.75], [0.7, 2.15, 19.65], [4.97, 2.21, 28.8], [2.84, 4.39, 29.08], [2.85, 4.38, 25.89], [4.97, 2.21, 25.81], [4.96, 2.21, 22.73], [2.84, 4.4, 22.81], [2.82, 4.34, 19.68], [4.94, 2.15, 19.65]], "relaxed_positions_A": [[8.5, 8.71, 6.76], [1.41, 1.45, 7.49], [8.5, 1.45, 9.19], [1.41, 8.71, 10.05], [0.0, 0.0, 11.72], [1.42, 1.45, 12.56], [-0.0, 1.46, 14.24], [1.42, 0.0, 15.06], [8.48, 8.71, 16.72], [1.43, 1.44, 17.53], [8.5, 2.9, 6.76], [1.41, 4.36, 7.49], [8.5, 4.36, 9.19], [1.41, 2.9, 10.05], [0.0, 2.9, 11.72], [1.42, 4.36, 12.56], [-0.0, 4.36, 14.25], [1.41, 2.9, 15.08], [-0.0, 2.91, 16.78], [1.48, 4.36, 17.46], [8.5, 5.81, 6.76], [1.41, 7.26, 7.49], [8.5, 7.26, 9.19], [1.41, 5.81, 10.05], [0.0, 5.81, 11.72], [1.42, 7.26, 12.56], [-0.0, 7.26, 14.24], [1.41, 5.81, 15.08], [-0.0, 5.81, 16.78], [1.43, 7.28, 17.53], [2.83, 8.71, 6.76], [4.25, 1.45, 7.49], [2.83, 1.45, 9.19], [4.24, 8.71, 10.05], [2.83, 0.0, 11.72], [4.25, 1.45, 12.56], [2.83, 1.45, 14.23], [4.25, 0.0, 15.06], [2.83, 8.72, 16.75], [4.24, 1.44, 17.53], [2.83, 2.9, 6.76], [4.25, 4.36, 7.49], [2.83, 4.36, 9.19], [4.24, 2.9, 10.05], [2.83, 2.9, 11.72], [4.25, 4.36, 12.56], [2.83, 4.36, 14.24], [4.26, 2.9, 15.08], [2.83, 2.92, 16.72], [4.18, 4.36, 17.46], [2.83, 5.81, 6.76], [4.25, 7.26, 7.49], [2.83, 7.26, 9.19], [4.24, 5.81, 10.05], [2.83, 5.81, 11.72], [4.25, 7.26, 12.56], [2.83, 7.27, 14.23], [4.26, 5.81, 15.08], [2.83, 5.8, 16.72], [4.24, 7.28, 17.53], [5.66, 8.71, 6.76], [7.08, 1.45, 7.49], [5.66, 1.45, 9.19], [7.08, 8.71, 10.05], [5.67, 0.0, 11.72], [7.08, 1.45, 12.56], [5.67, 1.46, 14.24], [7.08, 8.72, 15.05], [5.69, 8.72, 16.72], [7.08, 1.39, 17.46], [5.66, 2.9, 6.76], [7.08, 4.36, 7.49], [5.66, 4.36, 9.19], [7.08, 2.9, 10.05], [5.67, 2.9, 11.72], [7.08, 4.36, 12.56], [5.67, 4.36, 14.25], [7.08, 2.91, 15.09], [5.67, 2.91, 16.78], [7.08, 4.36, 17.43], [5.66, 5.81, 6.76], [7.08, 7.26, 7.49], [5.66, 7.26, 9.19], [7.08, 5.81, 10.05], [5.67, 5.81, 11.72], [7.08, 7.26, 12.56], [5.67, 7.26, 14.24], [7.08, 5.81, 15.09], [5.67, 5.81, 16.78], [7.08, 7.33, 17.46], [0.71, 6.54, 28.86], [7.08, 0.01, 29.13], [7.08, 0.01, 25.95], [0.71, 6.54, 25.86], [0.71, 6.54, 22.79], [7.08, 0.01, 22.83], [7.08, 8.72, 19.72], [0.73, 6.57, 19.63], [4.96, 6.54, 28.86], [2.83, 0.01, 29.13], [2.83, 0.01, 25.95], [4.96, 6.54, 25.86], [4.95, 6.54, 22.79], [2.83, 0.0, 22.79], [2.83, 8.72, 19.67], [4.94, 6.57, 19.63], [0.71, 2.19, 28.86], [7.08, 4.36, 29.13], [7.08, 4.36, 25.95], [0.71, 2.19, 25.86], [0.71, 2.18, 22.79], [7.08, 4.36, 22.82], [7.08, 4.36, 19.72], [0.73, 2.15, 19.63], [4.96, 2.19, 28.86], [2.83, 4.36, 29.13], [2.83, 4.36, 25.95], [4.96, 2.19, 25.86], [4.95, 2.18, 22.79], [2.83, 4.36, 22.83], [2.83, 4.36, 19.7], [4.94, 2.15, 19.63]], "largest_force_eV_per_A": 0.027}, "notes_on_the_results": {"warnings": ["YSb has few states at its Fermi level, which its faces, strain or doping can therefore move, and it's calculated without spin–orbit coupling."]}, "run_times": ["structure search with the learned potential PET-MAD and D3 (122 atoms): 161 s on 16 vCPUs (AMD EPYC).", "r²SCAN+rVV10 relaxation of a slab in our DFT code, 3 runs (32 to 122 atoms): 45 to 264 s each on 16 vCPUs (AMD EPYC).", "r²SCAN+rVV10 single point of a slab in our DFT code, 2 runs (90 to 122 atoms): 249 to 532 s each on 60 vCPUs (Intel Xeon).", "r²SCAN+rVV10 single point of a slab in our DFT code (32 atoms): 73 s on 16 vCPUs (AMD EPYC)."]}